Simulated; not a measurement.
{"series": "HBr splitting across the bonds of hydrogenated amorphous carbon (a-C:H) with 36% H", "what_changes": "the bond", "about": "These values are gathered from the members' own records, and the series may have further members that aren't given here. A pair of members is compared in the methods that have both. The methods disagree on it if two put it in opposite orders, each by more than any stated margin, and it's otherwise too close to tell if one is within that margin. Signs are counted likewise. A percentage is null where the mean size is within the margin. Agreement between methods doesn't show that they're right.", "quantities": [{"quantity": "the lowest top over the free gas, in eV", "methods_and_checks": ["Plane-wave PAW DFT in VASP 6.6.1, at Γ, in periodic amorphous cells with no surface, which a learned potential quenched or annealed and DFT relaxed. The learned potential PET-MAD searched the bonds, and r²SCAN+rVV10 repeated a few. The other methods are single points at its structures. A molecule H–Y splits across a bond M–X, to give M–Y and X–H. It reacts, with no second one to help it, and energies have no zero-point term. A top is a path's highest saddle, and its barrier counts from the lowest minimum found before it, inside the film. A lowest value is among the few bonds that DFT repeated, and a typical one is a mean over about three near the potential's median. Energies over the free gas include the strain of making room in a cell of fixed volume, which a surface would spare, and which can outweigh the bonds' own energies in a dense film or for a large molecule. At a metal, Y usually ends among several cations, of which M is only one and needn't be the nearest, so a film's different bonds can give much the same products. In a silicate X may have no second Si, so that the reaction there cuts no bridge between two Si. These reactions missed our thin check against measurements: the lowest energies of reaction were about 1.1 eV (530%) too low, the measured ones lay between our lowest and typical ones, and one of three orders was wrong. In small molecules all four functionals put such tops about 0.2 eV (15%) under CCSD(T)'s, so their agreement doesn't bound the error. A typical value is also unsure by about 0.2 eV (11 to 27%), from the choice of bonds. In films with a metal, a harder search moved values by up to 0.4 eV (about half their size), and a large molecule's typical ones by far more."], "members": [{"member": "C=C", "note": "Of the 6 bonds studied, the molecule gives its H to M first at 1. M and X stay bonded.", "r²SCAN+rVV10": 0.34, "r²SCAN": 0.72, "rev-vdW-DF2": 0.44, "PBE0-D3(BJ)": 0.42}, {"member": "C–C", "note": "Of the 5 bonds studied, the molecule splits at another bond first at 1 and gives products that would hardly last at 1.", "r²SCAN+rVV10": 0.23, "r²SCAN": 0.61, "rev-vdW-DF2": 0.24, "PBE0-D3(BJ)": 0.35}], "agreement": {"margin": 0.1, "all methods": {"on_each_member's_sign": {"disagree": 0}, "on_each_pair's_order": {"agree": 0, "disagree": 0, "too_close_to_tell": 1}}, "r²SCAN against r²SCAN+rVV10": {"on_each_member's_sign": {"disagree": 0}, "on_each_pair's_order": {"agree": 1, "disagree": 0}, "mean_difference": 0.38, "mean_absolute_difference_as_percent_of_the_mean_size": 133.3, "mean_absolute_difference_in_changes_between_members_as_percent_of_their_mean_size": 0.0}, "rev-vdW-DF2 against r²SCAN+rVV10": {"on_each_member's_sign": {"disagree": 0}, "on_each_pair's_order": {"agree": 1, "disagree": 0}, "mean_difference": 0.055, "mean_absolute_difference_as_percent_of_the_mean_size": 19.3, "mean_absolute_difference_in_changes_between_members_as_percent_of_their_mean_size": 81.8}, "PBE0-D3(BJ) against r²SCAN+rVV10": {"on_each_member's_sign": {"disagree": 0}, "on_each_pair's_order": {"agree": 0, "disagree": 0, "too_close_to_tell": 1}, "mean_difference": 0.1, "mean_absolute_difference_as_percent_of_the_mean_size": 35.1, "mean_absolute_difference_in_changes_between_members_as_percent_of_their_mean_size": 36.4}}}, {"quantity": "the barrier at the bond with the lowest top, in eV", "methods_and_checks": ["Plane-wave PAW DFT in VASP 6.6.1, at Γ, in periodic amorphous cells with no surface, which a learned potential quenched or annealed and DFT relaxed. The learned potential PET-MAD searched the bonds, and r²SCAN+rVV10 repeated a few. The other methods are single points at its structures. A molecule H–Y splits across a bond M–X, to give M–Y and X–H. It reacts, with no second one to help it, and energies have no zero-point term. A top is a path's highest saddle, and its barrier counts from the lowest minimum found before it, inside the film. A lowest value is among the few bonds that DFT repeated, and a typical one is a mean over about three near the potential's median. Energies over the free gas include the strain of making room in a cell of fixed volume, which a surface would spare, and which can outweigh the bonds' own energies in a dense film or for a large molecule. At a metal, Y usually ends among several cations, of which M is only one and needn't be the nearest, so a film's different bonds can give much the same products. In a silicate X may have no second Si, so that the reaction there cuts no bridge between two Si. These reactions missed our thin check against measurements: the lowest energies of reaction were about 1.1 eV (530%) too low, the measured ones lay between our lowest and typical ones, and one of three orders was wrong. In small molecules all four functionals put such tops about 0.2 eV (15%) under CCSD(T)'s, so their agreement doesn't bound the error. A typical value is also unsure by about 0.2 eV (11 to 27%), from the choice of bonds. In films with a metal, a harder search moved values by up to 0.4 eV (about half their size), and a large molecule's typical ones by far more."], "members": [{"member": "C=C", "note": "Of the 6 bonds studied, the molecule gives its H to M first at 1. It counts from a minimum at which the reaction has already begun. M and X stay bonded.", "r²SCAN+rVV10": 1.13, "r²SCAN": 1.12, "rev-vdW-DF2": 1.18, "PBE0-D3(BJ)": 0.97}, {"member": "C–C", "note": "Of the 5 bonds studied, the molecule splits at another bond first at 1 and gives products that would hardly last at 1.", "r²SCAN+rVV10": 0.75, "r²SCAN": 0.78, "rev-vdW-DF2": 0.74, "PBE0-D3(BJ)": 0.87}], "agreement": {"margin": 0.1, "all methods": {"on_each_member's_sign": {"disagree": 0}, "on_each_pair's_order": {"agree": 0, "disagree": 0, "too_close_to_tell": 1}}, "r²SCAN against r²SCAN+rVV10": {"on_each_member's_sign": {"disagree": 0}, "on_each_pair's_order": {"agree": 1, "disagree": 0}, "mean_difference": 0.01, "mean_absolute_difference_as_percent_of_the_mean_size": 2.1, "mean_absolute_difference_in_changes_between_members_as_percent_of_their_mean_size": 10.5}, "rev-vdW-DF2 against r²SCAN+rVV10": {"on_each_member's_sign": {"disagree": 0}, "on_each_pair's_order": {"agree": 1, "disagree": 0}, "mean_difference": 0.02, "mean_absolute_difference_as_percent_of_the_mean_size": 3.2, "mean_absolute_difference_in_changes_between_members_as_percent_of_their_mean_size": 15.8}, "PBE0-D3(BJ) against r²SCAN+rVV10": {"on_each_member's_sign": {"disagree": 0}, "on_each_pair's_order": {"agree": 0, "disagree": 0, "too_close_to_tell": 1}, "mean_difference": -0.02, "mean_absolute_difference_as_percent_of_the_mean_size": 14.9, "mean_absolute_difference_in_changes_between_members_as_percent_of_their_mean_size": 73.7}}}, {"quantity": "the lowest energy of reaction, in eV", "methods_and_checks": ["Plane-wave PAW DFT in VASP 6.6.1, at Γ, in periodic amorphous cells with no surface, which a learned potential quenched or annealed and DFT relaxed. The learned potential PET-MAD searched the bonds, and r²SCAN+rVV10 repeated a few. The other methods are single points at its structures. A molecule H–Y splits across a bond M–X, to give M–Y and X–H. It reacts, with no second one to help it, and energies have no zero-point term. A top is a path's highest saddle, and its barrier counts from the lowest minimum found before it, inside the film. A lowest value is among the few bonds that DFT repeated, and a typical one is a mean over about three near the potential's median. Energies over the free gas include the strain of making room in a cell of fixed volume, which a surface would spare, and which can outweigh the bonds' own energies in a dense film or for a large molecule. At a metal, Y usually ends among several cations, of which M is only one and needn't be the nearest, so a film's different bonds can give much the same products. In a silicate X may have no second Si, so that the reaction there cuts no bridge between two Si. These reactions missed our thin check against measurements: the lowest energies of reaction were about 1.1 eV (530%) too low, the measured ones lay between our lowest and typical ones, and one of three orders was wrong. In small molecules all four functionals put such tops about 0.2 eV (15%) under CCSD(T)'s, so their agreement doesn't bound the error. A typical value is also unsure by about 0.2 eV (11 to 27%), from the choice of bonds. In films with a metal, a harder search moved values by up to 0.4 eV (about half their size), and a large molecule's typical ones by far more."], "members": [{"member": "C=C", "note": "M and X stay bonded.", "r²SCAN+rVV10": -1.81, "r²SCAN": -1.44, "rev-vdW-DF2": -1.71, "PBE0-D3(BJ)": -1.89}, {"member": "C–C", "r²SCAN+rVV10": -1.05, "r²SCAN": -0.67, "rev-vdW-DF2": -0.96, "PBE0-D3(BJ)": -1.05}], "agreement": {"margin": 0.1, "all methods": {"on_each_member's_sign": {"disagree": 0}, "on_each_pair's_order": {"agree": 1, "disagree": 0}}, "r²SCAN against r²SCAN+rVV10": {"on_each_member's_sign": {"disagree": 0}, "on_each_pair's_order": {"agree": 1, "disagree": 0}, "mean_difference": 0.375, "mean_absolute_difference_as_percent_of_the_mean_size": 26.2, "mean_absolute_difference_in_changes_between_members_as_percent_of_their_mean_size": 1.3}, "rev-vdW-DF2 against r²SCAN+rVV10": {"on_each_member's_sign": {"disagree": 0}, "on_each_pair's_order": {"agree": 1, "disagree": 0}, "mean_difference": 0.095, "mean_absolute_difference_as_percent_of_the_mean_size": 6.6, "mean_absolute_difference_in_changes_between_members_as_percent_of_their_mean_size": 1.3}, "PBE0-D3(BJ) against r²SCAN+rVV10": {"on_each_member's_sign": {"disagree": 0}, "on_each_pair's_order": {"agree": 1, "disagree": 0}, "mean_difference": -0.04, "mean_absolute_difference_as_percent_of_the_mean_size": 2.8, "mean_absolute_difference_in_changes_between_members_as_percent_of_their_mean_size": 10.5}}}, {"quantity": "a typical top over the free gas, in eV", "methods_and_checks": ["Plane-wave PAW DFT in VASP 6.6.1, at Γ, in periodic amorphous cells with no surface, which a learned potential quenched or annealed and DFT relaxed. The learned potential PET-MAD searched the bonds, and r²SCAN+rVV10 repeated a few. The other methods are single points at its structures. A molecule H–Y splits across a bond M–X, to give M–Y and X–H. It reacts, with no second one to help it, and energies have no zero-point term. A top is a path's highest saddle, and its barrier counts from the lowest minimum found before it, inside the film. A lowest value is among the few bonds that DFT repeated, and a typical one is a mean over about three near the potential's median. Energies over the free gas include the strain of making room in a cell of fixed volume, which a surface would spare, and which can outweigh the bonds' own energies in a dense film or for a large molecule. At a metal, Y usually ends among several cations, of which M is only one and needn't be the nearest, so a film's different bonds can give much the same products. In a silicate X may have no second Si, so that the reaction there cuts no bridge between two Si. These reactions missed our thin check against measurements: the lowest energies of reaction were about 1.1 eV (530%) too low, the measured ones lay between our lowest and typical ones, and one of three orders was wrong. In small molecules all four functionals put such tops about 0.2 eV (15%) under CCSD(T)'s, so their agreement doesn't bound the error. A typical value is also unsure by about 0.2 eV (11 to 27%), from the choice of bonds. In films with a metal, a harder search moved values by up to 0.4 eV (about half their size), and a large molecule's typical ones by far more."], "members": [{"member": "C=C", "note": "It's over 3 bonds. The potential found a path of this reaction's own at only 13 of 24 random bonds. M and X stay bonded at 3 of them.", "r²SCAN+rVV10": 1.7, "r²SCAN": 2.09, "rev-vdW-DF2": 1.69, "PBE0-D3(BJ)": 1.72}, {"member": "C–C", "note": "It's over 2 bonds. The potential found a path of this reaction's own at only 3 of 24 random bonds. A doubt at one of them: With the final settings the products lie 0.01 eV under the top, so they would hardly last, and this top doesn't count as the lowest.", "r²SCAN+rVV10": 3.28, "r²SCAN": 3.69, "rev-vdW-DF2": 3.23, "PBE0-D3(BJ)": 3.36}], "agreement": {"margin": 0.1, "all methods": {"on_each_member's_sign": {"disagree": 0}, "on_each_pair's_order": {"agree": 1, "disagree": 0}}, "r²SCAN against r²SCAN+rVV10": {"on_each_member's_sign": {"disagree": 0}, "on_each_pair's_order": {"agree": 1, "disagree": 0}, "mean_difference": 0.4, "mean_absolute_difference_as_percent_of_the_mean_size": 16.1, "mean_absolute_difference_in_changes_between_members_as_percent_of_their_mean_size": 1.3}, "rev-vdW-DF2 against r²SCAN+rVV10": {"on_each_member's_sign": {"disagree": 0}, "on_each_pair's_order": {"agree": 1, "disagree": 0}, "mean_difference": -0.03, "mean_absolute_difference_as_percent_of_the_mean_size": 1.2, "mean_absolute_difference_in_changes_between_members_as_percent_of_their_mean_size": 2.5}, "PBE0-D3(BJ) against r²SCAN+rVV10": {"on_each_member's_sign": {"disagree": 0}, "on_each_pair's_order": {"agree": 1, "disagree": 0}, "mean_difference": 0.05, "mean_absolute_difference_in_changes_between_members_as_percent_of_their_mean_size": 3.8}}}, {"quantity": "a typical barrier, in eV", "methods_and_checks": ["Plane-wave PAW DFT in VASP 6.6.1, at Γ, in periodic amorphous cells with no surface, which a learned potential quenched or annealed and DFT relaxed. The learned potential PET-MAD searched the bonds, and r²SCAN+rVV10 repeated a few. The other methods are single points at its structures. A molecule H–Y splits across a bond M–X, to give M–Y and X–H. It reacts, with no second one to help it, and energies have no zero-point term. A top is a path's highest saddle, and its barrier counts from the lowest minimum found before it, inside the film. A lowest value is among the few bonds that DFT repeated, and a typical one is a mean over about three near the potential's median. Energies over the free gas include the strain of making room in a cell of fixed volume, which a surface would spare, and which can outweigh the bonds' own energies in a dense film or for a large molecule. At a metal, Y usually ends among several cations, of which M is only one and needn't be the nearest, so a film's different bonds can give much the same products. In a silicate X may have no second Si, so that the reaction there cuts no bridge between two Si. These reactions missed our thin check against measurements: the lowest energies of reaction were about 1.1 eV (530%) too low, the measured ones lay between our lowest and typical ones, and one of three orders was wrong. In small molecules all four functionals put such tops about 0.2 eV (15%) under CCSD(T)'s, so their agreement doesn't bound the error. A typical value is also unsure by about 0.2 eV (11 to 27%), from the choice of bonds. In films with a metal, a harder search moved values by up to 0.4 eV (about half their size), and a large molecule's typical ones by far more."], "members": [{"member": "C=C", "note": "It's over 3 bonds. The potential found a path of this reaction's own at only 13 of 24 random bonds. At 1 of them it counts from a minimum at which the reaction has already begun. M and X stay bonded at 3 of them.", "r²SCAN+rVV10": 1.83, "r²SCAN": 1.84, "rev-vdW-DF2": 1.76, "PBE0-D3(BJ)": 1.82}, {"member": "C–C", "note": "It's over 2 bonds. The potential found a path of this reaction's own at only 3 of 24 random bonds. A doubt at one of them: With the final settings the products lie 0.01 eV under the top, so they would hardly last, and this top doesn't count as the lowest.", "r²SCAN+rVV10": 2.55, "r²SCAN": 2.57, "rev-vdW-DF2": 2.45, "PBE0-D3(BJ)": 2.71}], "agreement": {"margin": 0.1, "all methods": {"on_each_member's_sign": {"disagree": 0}, "on_each_pair's_order": {"agree": 1, "disagree": 0}}, "r²SCAN against r²SCAN+rVV10": {"on_each_member's_sign": {"disagree": 0}, "on_each_pair's_order": {"agree": 1, "disagree": 0}, "mean_difference": 0.015, "mean_absolute_difference_as_percent_of_the_mean_size": 0.7, "mean_absolute_difference_in_changes_between_members_as_percent_of_their_mean_size": 1.4}, "rev-vdW-DF2 against r²SCAN+rVV10": {"on_each_member's_sign": {"disagree": 0}, "on_each_pair's_order": {"agree": 1, "disagree": 0}, "mean_difference": -0.085, "mean_absolute_difference_as_percent_of_the_mean_size": 3.9, "mean_absolute_difference_in_changes_between_members_as_percent_of_their_mean_size": 4.2}, "PBE0-D3(BJ) against r²SCAN+rVV10": {"on_each_member's_sign": {"disagree": 0}, "on_each_pair's_order": {"agree": 1, "disagree": 0}, "mean_difference": 0.075, "mean_absolute_difference_as_percent_of_the_mean_size": 3.9, "mean_absolute_difference_in_changes_between_members_as_percent_of_their_mean_size": 23.6}}}, {"quantity": "a typical energy of reaction, in eV", "methods_and_checks": ["Plane-wave PAW DFT in VASP 6.6.1, at Γ, in periodic amorphous cells with no surface, which a learned potential quenched or annealed and DFT relaxed. The learned potential PET-MAD searched the bonds, and r²SCAN+rVV10 repeated a few. The other methods are single points at its structures. A molecule H–Y splits across a bond M–X, to give M–Y and X–H. It reacts, with no second one to help it, and energies have no zero-point term. A top is a path's highest saddle, and its barrier counts from the lowest minimum found before it, inside the film. A lowest value is among the few bonds that DFT repeated, and a typical one is a mean over about three near the potential's median. Energies over the free gas include the strain of making room in a cell of fixed volume, which a surface would spare, and which can outweigh the bonds' own energies in a dense film or for a large molecule. At a metal, Y usually ends among several cations, of which M is only one and needn't be the nearest, so a film's different bonds can give much the same products. In a silicate X may have no second Si, so that the reaction there cuts no bridge between two Si. These reactions missed our thin check against measurements: the lowest energies of reaction were about 1.1 eV (530%) too low, the measured ones lay between our lowest and typical ones, and one of three orders was wrong. In small molecules all four functionals put such tops about 0.2 eV (15%) under CCSD(T)'s, so their agreement doesn't bound the error. A typical value is also unsure by about 0.2 eV (11 to 27%), from the choice of bonds. In films with a metal, a harder search moved values by up to 0.4 eV (about half their size), and a large molecule's typical ones by far more."], "members": [{"member": "C=C", "note": "It's over 3 bonds. The potential found a path of this reaction's own at only 13 of 24 random bonds. M and X stay bonded at 3 of them.", "r²SCAN+rVV10": 1.23, "r²SCAN": 1.61, "rev-vdW-DF2": 1.23, "PBE0-D3(BJ)": 1.12}, {"member": "C–C", "note": "It's over 2 bonds. The potential found a path of this reaction's own at only 3 of 24 random bonds. A doubt at one of them: With the final settings the products lie 0.01 eV under the top, so they would hardly last, and this top doesn't count as the lowest.", "r²SCAN": 2.39, "PBE0-D3(BJ)": 1.98}]}]}